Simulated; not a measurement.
{"formula": "Mg2NbIr2", "space_group": "Cmmm", "property": "Mössbauer parameters", "of": {"nucleus": "193Ir"}, "method": {"name": "r²SCAN", "program": "dft", "known_error": "These runs use's own PAW data, which differ from the ground state's."}, "notes": ["Spin–orbit coupling is left out, which can move the gradients at and beside Ir. In our tests it moved some heavy elements' by next to nothing, and Bi's in Bi₂Se₃ by over half."], "values": {"sites": {"Ir": {"isomer_shift_mm_per_s": 0.81, "quadrupole_splitting_mm_per_s": 0.88, "Vzz_1e21_V_per_m2": 5.52, "asymmetry": 0.43, "Vzz_axis": "along b"}}}, "structure": {"cell": {"a": 3.013, "b": 19.56, "c": 2.989}, "sites": [["Mg", "4i", 0, 0.1748, 0], ["Nb", "2a", 0, 0, 0], ["Ir", "4j", 0, 0.4124, 0.5]], "relaxed_in": "r²SCAN", "starting_structure": "a calculated one from the Alexandria database"}, "ground_state": {"method": "r²SCAN", "program": "dft", "energy_above_hull_meV_per_atom": 66, "magnetic_order": "none"}, "notes_on_the_results": {"notes": ["The parameters are for atoms at rest. Velocities are for the γ ray of 73 keV. The splitting has the sign of eQVzz, for the ground level's tabulated quadrupole moment Q of +751 mb (Stone, IAEA, INDC(NDS)-0833, 2021).", "By Löwdin's projections in the DFT code, Ir's d orbitals hold 8.22 electrons, and dxy + dx²−y² − (dxz + dyz)/2 − dz² is −0.17, with z along the axis of Vzz. These counts move charge from anions to cations, so they compare only between sites with like neighbours, and to about 0.03 electron. A positive imbalance makes Vzz more positive, but uneven p orbitals, which aren't counted, often outweigh it.", "The isomer shift is against Ir metal, from the density at the nucleus by a straight line that is fitted to the measured shifts of 7 sites. So few sites make the known error itself unsure, and five of them are complex ions, which we calculated in salts of our own choice."]}, "run_times": {"this_property": ["r²SCAN single point with electric field gradients (5 atoms, 4,788 k-points): 2.0 min on 4 vCPUs (Intel Xeon).", "r²SCAN single point with electric field gradients on a coarser k-mesh as a check (5 atoms, 2,112 k-points): 49 s on 4 vCPUs (Intel Xeon).", "r²SCAN single point (5 atoms, 1,040 k-points): 16 s on 4 vCPUs (AMD EPYC).", "Together these used 12 vCPU-minutes."]}}